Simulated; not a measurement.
{"material": "amorphous SiO₂/largely crystalline HfO₂ with an oxide layer of 75% Mg and 25% Y", "family": "dipole layers between amorphous silica and largely crystalline hafnia", "design": {"dopant": "Mg", "codopant": "Y", "share": 25}, "added_cations_1e14_per_cm2": {"Mg": 5.44, "Y": 1.81}, "method": "Learned potentials made this structure. NEP89 quenched the two films, and PET-MAD relaxed them, and then, with every mass set to 25 u, melted the middle of the stack at 5000 K, held it at 3200 K for 4.5 ps, cooled it to 1400 K in 9 ps and then to 100 K, and relaxed it. r²SCAN at 500 eV (PAW, Γ point, dipole correction) then relaxed it for up to 12 steps, towards 0.12 eV/Å. Atoms tagged 0 stayed where the potentials put them, and those tagged 2 moved as one body. The undoped stacks' and crystalline oxides' values were calculated beforehand in the DFT code, with the same PAW files. A threshold shift is the vacuum step of a blank, which is the same stack with a layer of HfO₂, less this stack's.", "check_against_measurements": "This method missed its check: for six elements, differences between mean shifts were 0.32 V off, where 0.25 was allowed and predicting no change gives 0.44. That supports a large change's direction, and not its size. The other quantities are unchecked. Measured with Y alone, in other stacks: −0.14 V for 0.1 nm of its oxide, and −0.22 V for 0.7 nm (Zheng et al., IEEE Transactions on Electron Devices, 2022).", "limits": "There is no silicon channel, gate metal or fixed charge, and the layer was put at the interface by hand. The potentials have no explicit long-range electrostatics. PET-MAD's energies favour large dipoles more than r²SCAN's do, so it probably exaggerates differences between layers. The slab's free faces can set its gap. The melt's height is fixed by an assumed volume for each oxide, which the added thickness mostly repeats.", "note": "This is one small glass. Its step scatters from glass to glass by 0.6 to 1.2 V, depending on the layer, so only the mean of many is a prediction. A state's shares are as the DFT code divides it among the atoms, and another division would give other shares.", "zero_of_the_shifts": "The blank only adds HfO₂ to HfO₂, which should shift nothing, yet its vacuum step lies 0.26 ± 0.05 V from that of the stack with no layer, for an unknown cause. So the zero of these shifts is unsure by about that much, and those from the blank were mostly more negative than the measured ones.", "threshold_shift_of_all_cells_V": {"mean": -0.3, "standard_error": 0.068, "cells": 128, "mean_from_the_stack_with_no_layer": -0.035}, "r2SCAN": {"vacuum_step_hafnia_less_silica_eV": -0.168, "slab_gap_eV": 3.568, "highest_filled_state_shares": {"O": 0.95, "Si": 0.0, "Hf": 0.05, "Y": 0.0, "Mg": 0.0}, "lowest_empty_state_shares": {"O": 0.4, "Si": 0.0, "Hf": 0.6, "Y": 0.0, "Mg": 0.0}, "threshold_shift_V": -0.566, "largest_force_left_eV_per_angstrom": 0.115, "dopants": {"Mg": {"effective_coordination_number": 4.03, "oxygen_bond_angstrom": 2.011, "share_of_its_oxygens_on_Si": 0.72, "share_of_its_oxygens_on_Hf": 0.39}, "Y": {"effective_coordination_number": 4.45, "oxygen_bond_angstrom": 2.179, "share_of_its_oxygens_on_Si": 0.7, "share_of_its_oxygens_on_Hf": 0.2}}, "Si_O_Si_bridges": 39, "oxygens_on_one_Si": 18, "O_O_bonds": 0}, "structure_from_the_learned_potentials": {"cell_angstrom": [10.5, 10.5, 28.0], "elements": "O O Si O O O O O O O Si O O O Si Si O O Si Si O O Si Si O O Si O Si Si O Si Si Si Si Si O Si Si O Si O Si O O O O O Si O O O O O O Si O O O O O O O Si O O Si O O O O O O Hf Hf Hf O O O Hf O O O O O Hf O O O Hf Hf Hf O O O Hf O O O O O Hf O O O O O O O Hf O O O O Hf O Hf O O Hf Hf O O O Hf O O O O O Hf O Hf Hf Hf Hf O Hf O O O Hf O Hf O O Y O Y O O Mg Mg Mg Mg O Mg O O O Mg", "tags": "10100010110100101111011010000011100011111111101011110000100000100001011122112221211122111112122221211212212122121111121221112222222111121112222111111111111111111", "positions_angstrom": [[8.401, 4.824, 10.266], [10.096, 2.97, 5.928], [1.262, 9.891, 11.206], [10.276, 7.886, 8.051], [8.275, 9.634, 7.408], [0.673, 5.413, 7.17], [5.959, 4.063, 10.651], [6.567, 9.819, 5.263], [1.222, 6.226, 9.631], [8.466, 2.392, 12.894], [7.968, 6.648, 6.277], [7.938, 8.036, 12.146], [10.433, 0.871, 7.473], [6.603, 4.826, 8.269], [6.532, 7.248, 11.855], [10.237, 1.318, 5.918], [7.125, 3.875, 14.953], [8.592, 8.886, 9.847], [7.951, 1.458, 11.667], [2.327, 5.472, 10.617], [8.426, 7.992, 5.421], [3.846, 1.796, 10.846], [4.146, 6.82, 15.413], [3.906, 7.888, 7.827], [3.577, 6.532, 10.719], [9.047, 0.356, 5.294], [1.273, 0.52, 8.304], [5.052, 3.951, 6.447], [8.095, 9.594, 5.795], [8.754, 8.41, 8.36], [5.566, 7.615, 15.519], [3.907, 8.104, 10.815], [3.096, 2.558, 9.659], [2.573, 0.771, 5.764], [4.541, 2.48, 6.898], [5.128, 10.182, 5.928], [2.603, 8.9, 11.511], [0.853, 4.307, 15.385], [8.939, 9.034, 11.406], [6.431, 6.071, 12.926], [6.86, 5.135, 9.843], [5.233, 8.293, 11.751], [9.338, 4.128, 17.681], [2.832, 4.122, 9.892], [2.001, 5.267, 12.199], [2.347, 10.496, 7.199], [2.412, 3.814, 15.62], [4.578, 6.407, 7.678], [9.301, 3.486, 9.927], [0.008, 3.288, 10.907], [6.557, 6.645, 10.326], [8.202, 2.204, 10.19], [7.896, 7.128, 7.846], [5.435, 1.147, 6.61], [3.135, 2.264, 6.102], [9.962, 4.317, 6.89], [8.746, 0.076, 11.777], [4.354, 2.448, 8.505], [2.32, 7.533, 7.588], [6.473, 6.124, 5.92], [8.878, 5.3, 6.167], [1.109, 0.936, 5.083], [4.102, 8.606, 9.284], [0.96, 6.769, 8.064], [9.624, 3.639, 8.337], [4.681, 8.892, 6.813], [5.628, 5.337, 7.071], [1.826, 1.899, 8.947], [3.78, 10.468, 5.004], [0.056, 8.752, 11.663], [8.108, 5.153, 17.451], [1.097, 10.018, 9.573], [5.72, 5.773, 20.985], [6.975, 2.271, 22.567], [8.334, 0.765, 17.582], [5.602, 2.158, 18.879], [8.443, 5.775, 21.172], [5.721, 2.272, 20.985], [5.683, 0.522, 22.941], [1.493, 7.578, 16.435], [5.681, 7.528, 22.941], [7.794, 9.495, 14.549], [1.809, 8.133, 18.822], [0.117, 4.663, 16.8], [0.428, 4.024, 22.933], [9.559, 7.523, 21.46], [0.367, 8.329, 14.817], [7.608, 9.271, 17.205], [7.26, 7.252, 19.162], [6.117, 9.749, 15.54], [6.822, 5.706, 15.735], [6.977, 9.27, 22.567], [6.926, 0.535, 18.995], [3.195, 2.274, 21.181], [5.723, 9.268, 20.983], [9.558, 4.023, 21.459], [0.429, 0.523, 22.934], [3.06, 7.568, 14.487], [8.445, 9.272, 21.173], [4.621, 4.072, 19.312], [5.016, 0.428, 14.415], [4.307, 7.526, 21.471], [5.553, 5.481, 17.361], [8.124, 7.521, 22.99], [2.87, 4.023, 22.993], [4.526, 7.956, 19.317], [5.682, 4.026, 22.942], [9.713, 0.625, 19.296], [8.122, 4.023, 22.985], [1.72, 9.272, 22.566], [2.245, 9.327, 16.726], [0.428, 7.523, 22.934], [5.049, 9.569, 17.337], [7.141, 3.401, 18.983], [6.562, 5.335, 19.03], [4.653, 5.348, 14.925], [0.833, 2.23, 18.985], [0.471, 5.767, 20.977], [3.215, 6.416, 16.759], [1.721, 5.771, 22.565], [6.976, 5.773, 22.566], [9.941, 10.326, 16.828], [4.33, 0.559, 19.416], [9.221, 2.602, 17.041], [9.558, 0.524, 21.461], [3.193, 9.276, 21.181], [2.869, 0.524, 22.996], [3.194, 5.775, 21.179], [0.468, 2.271, 20.979], [8.124, 0.522, 22.988], [4.309, 0.524, 21.472], [10.234, 7.822, 17.39], [6.31, 8.948, 18.907], [0.367, 9.484, 18.508], [3.34, 9.455, 18.473], [4.309, 4.026, 21.47], [2.197, 3.436, 18.389], [3.662, 4.322, 17.365], [7.105, 1.229, 16.026], [0.47, 9.268, 20.979], [8.441, 2.272, 21.172], [1.722, 2.273, 22.565], [2.867, 7.523, 22.994], [9.077, 8.568, 15.741], [1.764, 0.458, 18.748], [9.876, 3.823, 19.197], [1.344, 7.263, 13.219], [4.774, 2.695, 17.04], [6.505, 3.925, 12.828], [6.346, 1.372, 11.708], [4.674, 3.023, 13.514], [4.567, 1.234, 12.679], [3.295, 4.374, 13.868], [8.645, 2.579, 15.025], [0.154, 2.384, 12.59], [8.336, 6.795, 15.312], [5.485, 2.224, 15.285], [0.045, 3.236, 14.449], [1.168, 0.702, 12.069], [1.062, 5.784, 14.75], [5.709, 2.236, 10.07]]}, "structure_after_r2SCAN": {"cell_angstrom": [10.5, 10.5, 28.0], "elements": "O O Si O O O O O O O Si O O O Si Si O O Si Si O O Si Si O O Si O Si Si O Si Si Si Si Si O Si Si O Si O Si O O O O O Si O O O O O O Si O O O O O O O Si O O Si O O O O O O Hf Hf Hf O O O Hf O O O O O Hf O O O Hf Hf Hf O O O Hf O O O O O Hf O O O O O O O Hf O O O O Hf O Hf O O Hf Hf O O O Hf O O O O O Hf O Hf Hf Hf Hf O Hf O O O Hf O Hf O O Y O Y O O Mg Mg Mg Mg O Mg O O O Mg", "tags": "10100010110100101111011010000011100011111111101011110000100000100001011122112221211122111112122221211212212122121111121221112222222111121112222111111111111111111", "positions_angstrom": [[8.364, 4.824, 10.25], [10.096, 2.97, 5.928], [1.23, 9.913, 11.195], [10.276, 7.886, 8.051], [8.275, 9.634, 7.408], [0.673, 5.413, 7.17], [5.868, 4.104, 10.622], [6.567, 9.819, 5.263], [1.173, 6.258, 9.631], [8.132, 2.478, 12.816], [7.968, 6.648, 6.277], [7.881, 8.123, 12.122], [10.433, 0.871, 7.473], [6.603, 4.826, 8.269], [6.48, 7.311, 11.845], [10.237, 1.318, 5.918], [6.919, 4.044, 14.858], [8.527, 8.931, 9.821], [7.74, 1.488, 11.608], [2.304, 5.483, 10.557], [8.426, 7.992, 5.421], [3.722, 1.849, 10.795], [3.773, 6.867, 15.148], [3.906, 7.888, 7.827], [3.544, 6.542, 10.681], [9.047, 0.356, 5.294], [1.273, 0.52, 8.304], [5.052, 3.951, 6.447], [8.095, 9.594, 5.795], [8.754, 8.41, 8.36], [5.14, 7.748, 15.312], [3.85, 8.117, 10.803], [3.04, 2.608, 9.591], [2.573, 0.771, 5.764], [4.541, 2.48, 6.898], [5.128, 10.182, 5.928], [2.55, 8.925, 11.433], [0.455, 4.328, 15.196], [8.858, 9.138, 11.373], [6.359, 6.167, 12.941], [6.824, 5.152, 9.848], [5.174, 8.329, 11.728], [8.949, 4.342, 17.518], [2.8, 4.183, 9.742], [1.921, 5.206, 12.092], [2.347, 10.496, 7.199], [2.046, 3.957, 15.417], [4.578, 6.407, 7.678], [9.191, 3.444, 9.904], [-0.146, 3.135, 10.905], [6.546, 6.668, 10.331], [7.994, 2.231, 10.11], [7.896, 7.128, 7.846], [5.435, 1.147, 6.61], [3.135, 2.264, 6.102], [9.962, 4.317, 6.89], [8.701, 0.195, 11.715], [4.354, 2.448, 8.505], [2.32, 7.533, 7.588], [6.473, 6.124, 5.92], [8.878, 5.3, 6.167], [1.109, 0.936, 5.083], [4.099, 8.612, 9.272], [0.96, 6.769, 8.064], [9.624, 3.639, 8.337], [4.681, 8.892, 6.813], [5.628, 5.337, 7.071], [1.793, 1.944, 8.861], [3.78, 10.468, 5.004], [-0.034, 8.832, 11.601], [7.713, 5.344, 17.287], [1.067, 10.049, 9.566], [5.207, 5.991, 20.766], [6.462, 2.489, 22.348], [7.915, 0.9, 17.404], [5.194, 2.362, 18.693], [7.93, 5.993, 20.953], [5.207, 2.489, 20.765], [5.17, 0.74, 22.722], [1.219, 7.844, 16.311], [5.168, 7.746, 22.722], [7.508, 9.701, 14.4], [1.47, 8.419, 18.415], [-0.275, 4.793, 16.591], [-0.085, 4.241, 22.714], [9.046, 7.741, 21.24], [0.06, 8.398, 14.669], [7.258, 9.424, 17.053], [6.833, 7.462, 18.988], [5.783, 9.777, 15.356], [6.486, 5.857, 15.556], [6.464, 9.488, 22.348], [6.507, 0.755, 18.818], [2.682, 2.492, 20.962], [5.21, 9.486, 20.764], [9.044, 4.241, 21.24], [-0.084, 0.74, 22.715], [2.69, 7.516, 14.165], [7.932, 9.49, 20.954], [4.139, 4.278, 19.099], [4.677, 0.453, 14.282], [3.794, 7.744, 21.252], [5.142, 5.652, 17.137], [7.611, 7.739, 22.77], [2.356, 4.241, 22.774], [4.076, 8.24, 19.033], [5.168, 4.243, 22.723], [9.233, 0.812, 19.13], [7.609, 4.241, 22.766], [1.206, 9.49, 22.347], [2.264, 9.429, 16.255], [-0.086, 7.741, 22.715], [4.772, 9.893, 17.148], [6.694, 3.648, 18.84], [6.104, 5.56, 18.838], [4.367, 5.435, 14.644], [0.283, 2.416, 18.72], [-0.042, 5.985, 20.758], [2.8, 6.478, 16.47], [1.208, 5.989, 22.346], [6.463, 5.991, 22.347], [9.584, 10.496, 16.7], [3.854, 0.829, 19.19], [8.92, 2.738, 17.023], [9.045, 0.742, 21.242], [2.679, 9.494, 20.962], [2.355, 0.742, 22.777], [2.68, 5.993, 20.96], [-0.046, 2.489, 20.76], [7.611, 0.74, 22.769], [3.796, 0.742, 21.253], [9.873, 8.026, 17.253], [5.892, 9.164, 18.749], [-0.124, 9.641, 18.447], [2.965, 9.776, 18.118], [3.796, 4.244, 21.25], [1.718, 3.552, 18.163], [3.223, 4.452, 17.199], [6.783, 1.431, 15.84], [-0.044, 9.486, 20.76], [7.928, 2.49, 20.953], [1.208, 2.491, 22.346], [2.354, 7.741, 22.775], [8.783, 8.74, 15.588], [1.259, 0.62, 18.429], [9.456, 4.108, 19.044], [0.938, 7.192, 13.056], [4.356, 2.856, 16.853], [6.225, 4.014, 12.823], [6.161, 1.23, 11.588], [4.415, 3.026, 13.402], [4.34, 1.231, 12.556], [2.999, 4.376, 13.682], [8.3, 2.631, 14.918], [-0.021, 2.251, 12.601], [7.948, 7.025, 15.207], [5.066, 2.223, 15.171], [-0.28, 3.098, 14.411], [1.159, 0.704, 12.081], [0.454, 5.693, 14.363], [5.656, 2.261, 10.03]]}, "run_times": ["melt and quench of 2 cells with the learned potential PET-MAD, 64 runs (161 atoms): 2,203 to 5,291 s each on 4 vCPUs (AMD EPYC, Intel Xeon).", "r²SCAN relaxation, 128 runs (161 atoms): 107 to 1,640 s each on 16 vCPUs (AMD EPYC, Intel Xeon).", "HSE06 single point, 4 runs (161 atoms): 355 to 599 s each on 16 vCPUs (AMD EPYC)."]}